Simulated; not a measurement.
{"formula": "Sr2FeWO6", "space_group": "P-1", "property": "band gap and magnetic moments under pressure", "method": {"name": "r²SCAN+U (U = 2.5 eV on Fe and 3 eV on W), from cells of slightly less and more volume with the shape and atoms relaxed, at 0 K", "program": "dft", "known_error": "In our tests of r²SCAN on nine mostly stiff crystals without moments, the gap's dE/d ln V was on average 1.0 eV from the measured one and its dE/dP 7 meV per GPa, though a soft crystal's error per GPa can be many times that, and those tests say nothing of a magnet's slopes."}, "notes": ["The slopes leave out spin–orbit coupling, which can change them.", "The remaining notes are on the crystal's structure and ground state.", "In our tests on oxides, the gap in r²SCAN with a U missed measured ones by 0.5 eV on average, and was about as often too wide as too narrow.", "r²SCAN+U can choose the wrong magnetic order, or give one to a crystal that really has none."], "caution": "Some of these results are doubtful; see the notes after them.", "values": {"gap_slope_with_pressure_meV_per_GPa": null, "gap_slope_with_log_volume_eV": null, "least_direct_gap_slope_with_log_volume_eV": null, "log_moment_slope_with_log_volume": null, "hydrostatic_bulk_modulus_GPa": null}, "structure": {"cell": {"a": 5.578, "b": 5.693, "c": 9.709, "alpha": 89.21, "beta": 73.24, "gamma": 60.29}, "sites": [["Sr", "2i", 0.2516, 0.3795, 0.1265], ["Sr", "2i", 0.2516, 0.8745, 0.6219], ["Fe", "1a", 0, 0, 0], ["Fe", "1g", 0, 0.5, 0.5], ["W", "2i", 0.495, 0.2479, 0.7515], ["O", "2i", 0.211, 0.1439, 0.8463], ["O", "2i", 0.2294, 0.6526, 0.3475], ["O", "2i", 0.2659, 0.5912, 0.8802], ["O", "2i", 0.287, 0.0929, 0.3793], ["O", "2i", 0.2732, 0.4173, 0.6194], ["O", "2i", 0.299, 0.9139, 0.1165]], "relaxed_in": "r²SCAN+U (U = 2.5 eV on Fe and 3 eV on W)", "starting_structure": "a calculated one from the Materials Project"}, "ground_state": {"method": "r²SCAN+U", "program": "dft", "energy_above_hull_meV_per_atom": 0, "band_gap_eV": 1.71, "band_gap_with_spin_orbit_eV": 1.68, "magnetic_order": "antiferromagnetic"}, "notes_on_the_results": {"notes": ["Under pressure the cell's shape doesn't follow smoothly, so the numbers that follow may be far off, and don't count as results. With 2% less and more volume (steps of 0.02 in ln V), and the shape and atoms relaxed, in the same magnetic order, the pressure changes by +2.93 and −2.67 GPa, which is a bulk modulus of 140 GPa. Each 1% of volume changes a by 0.36%, b by 0.34% and c by 0.39%, and the angles too. The r²SCAN+U gap changes by −67 meV when squeezed and by +78 meV when stretched. Those make no single slope. The squeezed side alone gives a dE/d ln V of 3.37 eV and the stretched side 3.90, and neither counts as a result. The least direct gap changes by −57 meV when squeezed and by +67 meV when stretched. Those make no single slope. The squeezed side alone gives a dE/d ln V of 2.86 eV and the stretched side 3.33, and neither counts as a result. The integral of the spin density's size, which is 0.40 μB per atom, changes by +0.13% when squeezed and by −0.12% when stretched, so d ln m/d ln V is −0.06.", "Its elastic constants didn't settle whether the structure is mechanically stable, and these results are for it with its symmetry kept.", "The remaining notes are on the crystal's structure and ground state.", "The lowest calculated mixture of competing phases rests on the fitted energy of Fe, with which that metal's compounds are usually off by 0.1 eV for each of its atoms, and seldom by over 0.3. Alloys and other metal-rich compounds of Fe are left out in r²SCAN+U, and one of them might lower the mixture."]}, "run_times": {"this_property": ["r²SCAN+U relaxation in a fixed cell, 11 runs (40 atoms, 84 k-points, spin-polarised): from 3.1 min (6 steps) to 5.0 min (9 steps) on 16 vCPUs (AMD EPYC), summing to 47 min.", "r²SCAN+U single point with band energies, 3 runs (40 atoms, 84 k-points, spin-polarised): from 85 s (bands at 51 k-points) to 2.2 min (bands at 50 k-points) on 16 vCPUs (AMD EPYC), summing to 5.0 min.", "Together these used 14 vCPU-hours."]}}